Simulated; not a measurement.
{"formula": "SrPd9Ge3", "space_group": "C2/m", "property": "plasma frequency and Fermi velocity", "method": {"name": "r²SCAN", "program": "The DFT code and BoltzTraP2 26.3.1", "known_error": "In our tests on 28 metals, its plasma frequencies missed the measured ones by 13% in the median and were mostly too high, most of all in the magnets Fe and FeSn, at 1.7 and 2.6 times the measured."}, "notes": ["BoltzTraP2 interpolated the bands from 12695 irreducible k-points. The sums over the Fermi surface are at 300 K, without spin–orbit coupling. The plasma frequency is Drude's, unscreened. All electrons are taken to have one mean free path λ, which isn't calculated. Correlations that make electrons heavier are left out."], "values": {"plasma_frequency_eV": 3.43, "rms_fermi_velocity_1e5_m_per_s": 4.01, "resistivity_times_mean_free_path_1e-16_ohm_m2": 18.5, "lowest_plasma_frequency_eV": 2.92, "highest_plasma_frequency_eV": 3.79, "resistivity_times_mean_free_path_along_best_axis_1e-16_ohm_m2": 16.6, "resistivity_times_mean_free_path_along_worst_axis_1e-16_ohm_m2": 22.8}, "structure": {"cell": {"a": 5.304, "b": 13.135, "c": 6.481, "beta": 109.15}, "sites": [["Sr", "2a", 0, 0, 0], ["Pd", "2c", 0, 0, 0.5], ["Pd", "8j", 0.0848, 0.3873, 0.2278], ["Pd", "8j", 0.1273, 0.1814, 0.3287], ["Ge", "2d", 0, 0.5, 0.5], ["Ge", "4e", 0.25, 0.25, 0]], "relaxed_in": "r²SCAN", "starting_structure": "a calculated one from the Alexandria database"}, "ground_state": {"method": "r²SCAN", "program": "dft", "energy_above_hull_meV_per_atom": 88, "magnetic_order": "none"}, "notes_on_the_results": {"notes": ["The plasma frequency is 3.79 eV at 11° from [101], 3.52 along [10−1] and 2.92 along b, with a root mean square of 3.43. On their own k-mesh, these sums have 0.46 states per eV and atom at the Fermi level.", "The resistivity times λ is 16.6 × 10⁻¹⁶ Ω m² at 7° from a, 17.2 at 7° from the normal to the ab plane and 22.8 along b, with a harmonic mean of 18.5."]}, "run_times": {"this_property": ["r²SCAN single point with band energies, 34 runs (13 atoms, 240 k-points): from 23 s (bands at 320 k-points) to 94 s (bands at 847 k-points) on 16 vCPUs, summing to 26 min.", "BoltzTraP2, band interpolation and Boltzmann transport, 4 runs (13 atoms, 6 bands): from 4 s (125 irreducible k-points) to 24 s (2,191 irreducible k-points) on 4 vCPUs (AMD EPYC), summing to 38 s.", "BoltzTraP2, band interpolation and Boltzmann transport, 2 runs (13 atoms, 6 bands): 1.7 min (6,314 irreducible k-points) and 8.5 min (12,695 irreducible k-points) on 32 vCPUs.", "Together these used 12 vCPU-hours."]}}